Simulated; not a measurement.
{"property": "XPS core-level shifts at a defect", "host": "bulk 2H-WSe₂", "formula": "WSe2", "space_group": "P6_3/mmc", "defect": "Ti on a site of W", "symbol": "Ti_W(0)", "charge": 0, "series": ["Core-level shifts of the host's atoms around a guest on a site of W in bulk 2H-WSe₂"], "method": "Every value is calculated by DFT, and not measured, in the plane-wave PAW program VASP 6.6.1. The cell has 120 sites, on the measured lattice (Schutte et al., Journal of Solid State Chemistry, 1987, doi:10.1016/0022-4596(87)90057-0), with one mean-value k-point, a cutoff of 320 eV and the PAW files Se_GW, Ti_sv and W_sv. The start is the lowest state of this charge in an earlier search of many sites, shapes and spins, in r²SCAN and HSE06. Its relaxation is in the meta-GGA r²SCAN, as a closed shell. That state's bonds, charges and core levels are used to choose at most three atoms, within 5.5 Å of the defect. On that structure, r²SCAN, the screened hybrid HSE06 and the GGA PBEsol give each one's binding energy as the difference of two total energies (ΔSCF), without and with a whole core hole. Its electron leaves the cell, the valence electrons relax, and the atoms and the other core electrons are held. The hole has no spin, and there is no spin–orbit coupling. Such an energy holds a constant of the PAW file, so only its shift is given, from a reference in the same supercell. Our own code aligns each cell with the perfect one by its far atoms' core levels, and takes out the potential of a charged defect's images, as Kumagai and Oba's point charges (Phys. Rev. B 89, 195205) in the crystal's calculated static permittivity. Bader charges are from critic2, with the smooth valence density summed in the whole density's basins, so they can differ from all-electron ones. The warm-ups start from neutral atoms' density, which in a charged cell draws a harmless warning from VASP's mixer (BRMIX).", "definitions": "A positive shift is to a higher binding energy. It's that between two peaks of one sample, with one Fermi level, in the limit of few defects. A defect that moves the Fermi level also moves all the peaks together, which isn't counted. A charged defect's own potential is counted, with no screening by free carriers or by a nearby defect of the other sign. The initial-state part is from the Kohn–Sham core level in the ground state, and the screening part is the rest, which is negative where the electrons screen the hole better than at the reference. The final state is the one that an SCF with a closed shell reached, and there are no satellites, widths or intensities. Few atoms lie beside a dilute defect, so a shift doesn't show that its peak could be seen. A small v is a vacancy.", "lab_check": "This method missed its lab check, whose mark was a mean miss of 25%. On 36 shifts of a host's atom with one or two known bonds changed, r²SCAN's mean miss was 0.63 eV, or 56% of the measured shifts' mean size (59% in HSE06 and 52% in PBEsol). Of the 34 that were measured at 0.3 eV or more, it gave 33 the right sign and 1 almost no shift, but it gave the smaller shift of Si–H in silicon the wrong sign. All are lines of O, C, Si, Ge or As, so no metal's line was checked, and none was measured at a lone defect in a bulk crystal. They are of the same bond at a surface, at an interface or in a film, where its strain, screening and charge differ. Our shift was too large in 13 of the 14 where our defect was charged (mostly O–H), and too small in 15 of the 22 where it was neutral. On 6 shifts between two forms of a guest, mostly in heavily doped or implanted samples, r²SCAN's mean miss was 2.55 eV (89%), with every sign right. Most of that miss is from two shifts in SiO₂ between forms of opposite charge, which it made about 2.5 times too large.", "known_error": "In our tests in r²SCAN, a cell about twice as large moved 35 shifts at 16 charged defects by a mean 0.02 eV (1.5% of their mean size) and at most 0.08, and 12 shifts at 6 neutral ones by a mean 0.04 eV (6%) and at most 0.15, at a deep defect in silicon. A cutoff of 600 eV with harder PAW files for the light elements moved 20 shifts by a mean 0.01 eV (0.7%). Like atoms' core levels in the perfect cells differ by up to 0.04 eV, and mostly by under 0.01, so a shift of under 0.1 eV means little. Searching 61 defects again, with three times the random moves, found a lower state at 7 of their 183 stable charges (4%).", "notes": ["In the search for starts, another spin was too close to this closed shell to tell which is lower."], "lines": [{"line": "Ti 2p", "atom": "Ti1", "which": "the defect's own Ti", "neighbours_in_r²SCAN": "6 Se at 2.52 to 2.53 Å", "Bader_charge_in_r²SCAN_e": 1.5, "against": "the line of Ti_W(-2) in the same crystal", "no_value": {"r²SCAN": "With the core hole, the far atoms feel about half of the usual charge or less, by a rough test of ours. So unless a filled defect level is only polarised, the valence band may have given the defect much of an electron, leaving a hole spread over the cell, whose energy this cell can't give."}}, {"line": "Se 3d", "atom": "Se3", "which": "the Se whose bonds the defect changes most, or one of several such, which is on or near a site of its own, 2.5 Å from the nearest part of the defect", "neighbours_in_r²SCAN": "1 Ti at 2.52 Å and 2 W at 2.52 Å", "Bader_charge_in_r²SCAN_e": -0.63, "against": "the line of Se in the perfect crystal", "no_value": {"r²SCAN": "With the core hole, the far atoms feel about half of the usual charge or less, by a rough test of ours. So unless a filled defect level is only polarised, the valence band may have given the defect much of an electron, leaving a hole spread over the cell, whose energy this cell can't give."}}, {"line": "W 4f", "atom": "W8", "which": "of the W at and around the defect, the one with the largest initial-state shift, which is on or near a site of its own, 3.3 Å from the nearest part of the defect", "neighbours_in_r²SCAN": "6 Se at 2.51 to 2.53 Å", "Bader_charge_in_r²SCAN_e": 1.09, "against": "the line of W in the perfect crystal", "shift_eV": {"r²SCAN": -0.25, "HSE06": -0.22, "PBEsol": -0.25}, "agreement_between_methods": "The three methods agree on the sign. They span 0.03 eV, or 12% of their mean size.", "parts_in_r²SCAN_eV": {"initial_state": -0.16, "screening": -0.09}, "alignment_and_images_included_in_r²SCAN_eV": -0.06, "reference_sites_in_r²SCAN": [{"neighbours": "6 Se at 2.52 Å", "Bader_charge_e": 1.08}]}], "structure_in_r²SCAN": {"shape": "One Ti lies on a 6-fold site of W, with 6 Se at 2.52 to 2.53 Å.", "largest_force_eV_per_Å": 0.02, "triplet_above_the_closed_shell_at_this_structure_and_k_point_eV": 0.17, "nearest_and_most_shifted_atoms": {"columns": "atom, x, y and z (Å from the defect's middle), Bader charge (e), and initial-state shift (eV; Se 3d, Ti 2p and W 4f) from its own site in the perfect crystal, or for one of the defect's own atoms from its reference", "rows": ["Ti1 0.000 0.000 0.000 +1.50 +0.98", "Se2 -1.660 0.955 1.643 -0.64 -0.47", "Se3 -1.661 0.956 -1.642 -0.63 -0.47", "Se4 0.002 -1.921 -1.641 -0.64 -0.46", "Se5 0.002 -1.924 1.640 -0.64 -0.47", "Se6 1.669 0.960 -1.638 -0.64 -0.47", "Se7 1.669 0.959 1.640 -0.63 -0.46", "W8 -1.666 2.864 0.001 +1.09 -0.16", "W9 -3.319 0.009 0.000 +1.08 -0.15", "W10 -1.647 -2.885 -0.001 +1.08 -0.15", "W11 1.649 -2.886 -0.001 +1.09 -0.15", "W12 1.678 2.869 0.002 +1.09 -0.15", "W13 3.327 0.012 0.001 +1.09 -0.13", "Se14 0.004 3.777 -1.661 -0.55 -0.10", "Se15 -3.268 -1.892 1.664 -0.55 -0.09", "Se16 -3.270 -1.891 -1.665 -0.55 -0.09"]}, "references": {"Ti_W(-2)": "One Ti lies on a 6-fold site of W, with 6 Se at 2.52 Å."}, "primitive_cell_Å": ["3.2820 0.0000 0.0000", "-1.6410 2.8423 0.0000", "0.0000 0.0000 12.9600"], "supercell_matrix": [[0, -4, 0], [1, 0, 1], [-5, -3, 0]], "nearest_image_Å": 13.1}, "run_times": ["r²SCAN relaxation in VASP, with core levels and a triplet's single point, 2 runs (120 atoms): 645 to 654 s each on 16 vCPUs (AMD EPYC, Intel Xeon).", "r²SCAN relaxation of the perfect cell in VASP, with core levels (120 atoms): 341 s on 16 vCPUs (AMD EPYC).", "r²SCAN single point in VASP, and its Bader charges in critic2, 3 runs (120 atoms): 173 to 332 s each on 16 vCPUs (AMD EPYC, Intel Xeon).", "r²SCAN single points without a core hole and with each, in VASP, from a semilocal warm-up, 4 runs (120 atoms): 311 to 1,465 s each on 16 vCPUs (AMD EPYC).", "HSE06 single point without a core hole, in VASP, from a semilocal warm-up, 2 runs (120 atoms): 1,001 to 1,018 s each on 16 vCPUs (AMD EPYC).", "HSE06 single point with a core hole, in VASP, from a semilocal warm-up, 2 runs (120 atoms): 892 to 1,068 s each on 16 vCPUs (AMD EPYC).", "PBEsol single points without a core hole and with each, in VASP, from a semilocal warm-up, 2 runs (120 atoms): 283 to 630 s each on 16 vCPUs (Intel Xeon).", "PBEsol single point without a core hole, in VASP, from a semilocal warm-up (120 atoms): 109 s on 16 vCPUs (AMD EPYC)."]}